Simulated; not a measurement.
{"formula": "LiAgZnF6", "space_group": "P4_2nm", "property": "relaxed structure and formation energy", "method": {"name": "r²SCAN", "program": "dft", "known_error": "On oxides and halides in our tests, it missed measured formation enthalpies by 0.07 eV per atom and volumes by 1% on average. Its competing phases and elements may have used any of our builds. Put on one zero, their energies agreed within 0.13 meV per atom in nine of ten, but about one magnetic run in fifty ended in another state."}, "notes": ["A learned potential took the relaxation's first steps, and DFT finished it. No distortion of lower symmetry was looked for, except any that an order of spins or orbitals brings, so the crystal may be unstable against one.", "The hull is built from a list of measured and predicted phases of these elements, in the same method. Most of those were relaxed by a learned potential and then loosely by DFT, which in a few left the potential's cell as it was.", "In our tests the cohesive energies of 22 transition metals missed by 0.4 eV per atom on average, and a compound carries its elements' errors in proportion.", "A label such as F1 counts that element's sites, in the structure's order.", "The formation energy is relative to bcc Li, fcc Ag, hcp Zn and F₂ molecules.", "Our list of phases has no other structure of this formula, so none was compared.", "Its gap is called direct or indirect in the zone of the magnetic cell, which is twice as large as the crystal's primitive cell and folds its bands.", "r²SCAN can choose the wrong magnetic order, or give one to a crystal that really has none."], "caution": "Some of these results are doubtful; see the notes after them.", "structure": {"cell": {"a": 4.735, "c": 9.423}, "sites": [["Li", "2a", 0, 0, 0], ["Ag", "2a", 0, 0, 0.3331], ["Zn", "2a", 0, 0, 0.6681], ["F", "4c", 0.1904, 0.1904, 0.8327], ["F", "4c", 0.1975, 0.1975, 0.5048], ["F", "4c", 0.1997, 0.1997, 0.1635]], "relaxed_in": "r²SCAN", "before_relaxation": {"source": "a calculated one from the Alexandria database", "space_group": "P4_2nm", "cell": {"a": 4.833, "c": 9.632}, "sites": [["Li", "2a", 0, 0, 0], ["Ag", "2a", 0, 0, 0.3326], ["Zn", "2a", 0, 0, 0.6679], ["F", "4c", 0.1895, 0.1895, 0.8317], ["F", "4c", 0.1961, 0.1961, 0.5054], ["F", "4c", 0.1999, 0.1999, 0.1629]]}}, "values": {"formation_energy_eV_per_atom": -2.093, "energy_above_hull_meV_per_atom": 29, "cohesive_energy_eV_per_atom": 3.34, "band_gap_eV": 1.2, "gap_is_direct": false, "least_direct_gap_eV": 1.23, "density_g_per_cm3": 4.62, "volume_Å3_per_atom": 11.74, "magnetic_order": "antiferromagnetic", "kind_of_order_is_decided_in_this_method": true, "net_moment_μB_per_formula_unit": 0.0, "dimensions_of_bonding": 3, "is_polar": true, "nearest_neighbours_Å": {"Zn–F": 2.01, "Li–F": 2.03, "Ag–F": 2.07}, "neighbours": {"Li": "6 F (4 at 2.03 and 2 at 2.04 Å) [LiF₆ octahedron, angles 78 to 100°]", "Ag": "6 F (2 at 2.07, 2 at 2.08 and 2 at 2.09 Å) [AgF₆ octahedron, angles 79 to 101°]", "Zn": "6 F (4 at 2.01 and 2 at 2.03 Å) [ZnF₆ octahedron, angles 79 to 100°]", "F1": "1 Zn at 2.01 Å, 1 Li at 2.03 Å and 1 Ag at 2.07 Å", "F2": "1 Li at 2.03 Å, 1 Zn at 2.03 Å and 1 Ag at 2.09 Å", "F3": "1 Zn at 2.01 Å, 1 Li at 2.04 Å and 1 Ag at 2.08 Å"}, "shortest_distances_of_other_pairs_Å": {"Li–Zn": 3.13, "Li–Ag": 3.14, "Ag–Zn": 3.16}, "lowest_mixture_of_other_formulas": [{"formula": "LiAgF4", "space_group": "C2/c", "share_of_atoms": 0.667, "formation_energy_eV_per_atom": -1.888, "structure_is_from": "the Materials Project"}, {"formula": "ZnF2", "space_group": "P4_2/mnm", "share_of_atoms": 0.333, "formation_energy_eV_per_atom": -2.591, "structure_is_from": "the Materials Project"}], "energy_above_that_mixture_meV_per_atom": 29}, "notes_on_the_results": {"notes": ["Through its 6 F, Li shares edges with 1 Ag and 1 Zn, and corners with 4 Ag and 4 Zn. Through its 6 F, Ag shares edges with 1 Li and 1 Zn, and corners with 4 Li and 4 Zn. Through its 6 F, Zn shares edges with 1 Li and 1 Ag, and corners with 4 Li and 4 Ag.", "Without a U, the gap in r²SCAN of a compound with moments on an open d shell can be several times too narrow."]}, "run_times": {"relaxation_and_ground_state": ["The learned potential PET-MAD, first guess at the structure, which DFT may not use (18 atoms): 10 s on 4 vCPUs (Intel Xeon).", "r²SCAN single point, 7 runs (18 atoms): from 24 s (100 k-points, light settings) to 75 s (192 k-points, spin-polarised) on 4 vCPUs (Intel Xeon), summing to 5.2 min.", "r²SCAN single point, 8 runs (spin-polarised): from 8 s (36 atoms, 54 k-points, light settings) to 34 s (36 atoms, 96 k-points) on 16 vCPUs, summing to 2.6 min.", "r²SCAN relaxation (18 atoms, 100 k-points, spin-polarised, 7 steps): 26 s on 16 vCPUs (Intel Xeon).", "r²SCAN single point with band energies, 3 runs (36 atoms, 96 k-points, spin-polarised): from 37 s (bands at 41 k-points) to 2.3 min (bands at 75 k-points) on 16 vCPUs, summing to 3.9 min.", "Together these used 2.2 vCPU-hours."]}}